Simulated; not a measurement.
{"formula": "GeSiF6", "space_group": "Fmmm", "property": "phonon spectrum", "method": {"name": "harmonic phonons by finite displacements in r²SCAN+rVV10", "program": "Our DFT code for the forces and phonopy 4.13 for the interpolation, with our own scripts for the force constants and sums", "known_error": "In our tests of r²SCAN, 11 of 136 crystals with a measured structure had an imaginary mode, and in 7 crystals whose lowest mode was at 20i to 73i cm⁻¹, VASP's lay within 9 cm⁻¹ of it."}, "notes": ["The force constants are from frozen waves at 8 distinct wavevectors, on a superlattice that is at least 11 Å across.", "The LO–TO splitting is from Born charges and ε∞ found by perturbation theory in our DFT code with r²SCAN.", "The optical frequencies at Γ are without the shift of the longitudinal modes.", "The zone's boundary is listed only where a wave doubles the cell.", "The dispersion's lines are in the reciprocal axes of the conventional cell, and run from Γ up to the wave that doubles the primitive cell. A point with * is interpolated, which is least sure for the lowest branches, and can make a real mode imaginary. At ζ = 0 the longitudinal modes have their shift for that direction.", "A negative frequency is an imaginary one.", "Wavevectors q are in the reciprocal axes of the conventional cell.", "The remaining notes are on the crystal's structure and ground state.", "The gap of a halide in r²SCAN+rVV10 is typically 25 to 35% too narrow, by our tests."], "caution": "Some of these results are doubtful; see the notes after them.", "values": {"has_imaginary_modes": true, "most_imaginary_frequency_cm-1": -125, "most_imaginary_at": "q = (0, 1, 0)", "highest_frequency_cm-1": 841, "optical_frequencies_at_gamma_cm-1": [-95, 35, 41, 87, 102, 171, 223, 233, 246, 357, 375, 404, 454, 456, 465, 493, 502, 592, 665, 707, 733], "highest_longitudinal_frequency_at_gamma_cm-1": 841, "frequencies_at_zone_boundary_cm-1": {"q = (0, 1, 0)": [-125, -99, -50, -27, 55, 61, 81, 90, 170, 238, 242, 255, 361, 363, 443, 449, 461, 493, 505, 544, 622, 661, 704, 738], "q = (1, 0, 0)": [-124, -101, -45, 43, 60, 66, 85, 99, 168, 240, 244, 257, 363, 364, 442, 455, 468, 479, 489, 521, 616, 656, 727, 760], "q = (0, 0, 1)": [-92, -17, -4, 43, 48, 49, 100, 110, 168, 231, 234, 243, 357, 376, 406, 462, 467, 469, 478, 488, 593, 661, 750, 750], "q = (1/2, 1/2, 1/2)": [-91, -55, -20, 75, 100, 107, 133, 161, 199, 242, 251, 298, 343, 360, 369, 446, 460, 472, 482, 488, 655, 662, 731, 815]}, "dispersion_cm-1": {"(ζ, 0, 0)": {"ζ = 0": [0, 0, 0, 35, 41, 87, 102, 171, 223, 227, 246, 306, 357, 375, 404, 454, 465, 480, 493, 502, 592, 665, 707, 841], "ζ = 1/4*": [-32, -29, 28, 29, 64, 82, 103, 146, 230, 240, 245, 299, 358, 372, 394, 455, 470, 476, 490, 500, 596, 663, 722, 838], "ζ = 1/2*": [-78, -72, -15, 46, 71, 98, 115, 137, 204, 243, 251, 292, 361, 368, 386, 458, 474, 475, 479, 509, 605, 660, 738, 818], "ζ = 3/4*": [-93, -38, -22, 14, 57, 88, 88, 128, 150, 241, 248, 268, 363, 364, 417, 452, 472, 479, 487, 517, 613, 658, 733, 781], "ζ = 1": [-124, -101, -45, 43, 60, 66, 85, 99, 168, 240, 244, 257, 363, 364, 442, 455, 468, 479, 489, 521, 616, 656, 727, 760]}, "(0, ζ, 0)": {"ζ = 0": [-95, 0, 0, 0, 35, 41, 87, 171, 223, 233, 246, 250, 357, 375, 404, 454, 456, 467, 493, 502, 665, 707, 733, 778], "ζ = 1/4*": [-102, -13, 17, 23, 50, 77, 86, 171, 226, 234, 236, 245, 357, 373, 400, 453, 456, 462, 494, 502, 662, 707, 734, 772], "ζ = 1/2": [-114, -37, -4, 34, 61, 85, 101, 171, 190, 232, 244, 244, 359, 369, 410, 452, 458, 460, 496, 504, 657, 706, 735, 743], "ζ = 3/4*": [-122, -48, -41, -21, 47, 64, 82, 129, 170, 237, 243, 252, 360, 364, 439, 450, 460, 481, 505, 505, 649, 688, 705, 737], "ζ = 1": [-125, -99, -50, -27, 55, 61, 81, 90, 170, 238, 242, 255, 361, 363, 443, 449, 461, 493, 505, 544, 622, 661, 704, 738]}, "(0, 0, ζ)": {"ζ = 0": [-95, 0, 0, 0, 35, 41, 102, 107, 171, 227, 233, 246, 357, 375, 404, 456, 465, 469, 493, 502, 592, 665, 733, 749], "ζ = 1/4*": [-96, -24, -8, 22, 37, 42, 102, 107, 172, 227, 233, 245, 357, 375, 405, 456, 466, 469, 492, 498, 592, 664, 736, 750], "ζ = 1/3*": [-96, -30, -10, 28, 37, 43, 102, 107, 173, 228, 233, 245, 357, 375, 405, 457, 466, 469, 492, 496, 592, 664, 737, 750], "ζ = 1/2*": [-95, -35, -13, 38, 39, 44, 101, 108, 174, 229, 234, 244, 357, 376, 405, 459, 466, 469, 490, 491, 593, 663, 742, 750], "ζ = 3/4*": [-93, -26, -16, 42, 47, 47, 101, 109, 171, 230, 234, 243, 357, 376, 406, 461, 466, 469, 482, 489, 593, 662, 747, 750], "ζ = 1": [-92, -17, -4, 43, 48, 49, 100, 110, 168, 231, 234, 243, 357, 376, 406, 462, 467, 469, 478, 488, 593, 661, 750, 750]}}, "density_of_states": {"bin_width_cm-1": 50, "percent_of_modes": [4, 11, 6, 4, 10, 4, 0, 11, 3, 18, 1, 0, 3, 5, 5, 3, 1], "percent_imaginary": 10.5}, "mean_frequency_cm-1": null, "zero_point_energy_meV_per_atom": null, "vibrational_entropy_J_per_K_mol_atoms": null, "isochoric_heat_capacity_J_per_K_mol_atoms": null}, "structure": {"cell": {"a": 6.348, "b": 7.787, "c": 10.04}, "sites": [["Ge", "4a", 0, 0, 0], ["Si", "4b", 0, 0, 0.5], ["F", "8h", 0, 0.2804, 0], ["F", "16n", 0.1901, 0, 0.3825]], "relaxed_in": "r²SCAN+rVV10", "starting_structure": "a calculated one from the Alexandria database"}, "ground_state": {"method": "r²SCAN+rVV10", "program": "our DFT code", "energy_above_hull_meV_per_atom": 121, "magnetic_order": "none"}, "notes_on_the_results": {"notes": ["There are imaginary modes at 8 of the 8 wavevectors that were calculated. The lowest calculated mode is 125i cm⁻¹ at the zone-boundary point q = (0, 1, 0). It has 67% of its kinetic energy on F and 32% on Ge, and moves the atoms mostly along a. F moves furthest. So the crystal would distort at 0 K, unless zero-point motion prevents it. Heat can make such a structure stable, which harmonic phonons can't show.", "The sums over the modes don't count as values, since they need every mode to be real. With every imaginary mode, which is 10.5% of all, taken as a real one of the same size, the sums over the zone give a mean frequency of 328 cm⁻¹, a zero-point energy of 60.9 meV per atom, and at 298 K an entropy of 26.2 and a heat capacity of 19.5 J/(K·mol of atoms). The lowest gap in the spectrum runs from 306 to 343 cm⁻¹."]}, "run_times": {"this_property": ["Our DFT code, r²SCAN+rVV10 single point, 11 runs (8 atoms, 128 k-points): 11 to 23 s each on 4 vCPUs (Intel Xeon), summing to 3.4 min.", "Our DFT code, r²SCAN+rVV10 single point, 43 runs: from 4 s (16 atoms, 64 k-points) to 27 s (32 atoms, 32 k-points) on 16 vCPUs, summing to 8.6 min.", "Our DFT code, r²SCAN DFPT permittivity and Born charges with their ground state (8 atoms, 72 k-points, further k-points of its own for the field's response): 19 s on 4 vCPUs (Intel Xeon).", "phonopy, phonon spectrum and thermal properties from given force constants (8 atoms): 4 s on 4 vCPUs (Intel Xeon).", "phonopy, phonon density of states from given force constants (8 atoms): 2 s on 4 vCPUs (Intel Xeon).", "phonopy, phonon dispersion from given force constants (8 atoms): 2 s on 4 vCPUs (Intel Xeon).", "Together these used 2.5 vCPU-hours."]}}